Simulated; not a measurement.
{"formula": "WNi3Pt12", "space_group": "P4/mmm", "property": "orbital make-up of the electronic states", "method": {"name": "r²SCAN, with Löwdin's projections of the states", "program": "our DFT code", "known_error": "In our tests on 61 crystals, our DFT code and VASP agreed within 0.05 eV on a centre and 1 point on a share nine times in ten, but another choice of orbitals often changes a share by 10 to 60% of itself, and typically moves a centre by 0.1 eV, or by 0.3 for an early metal's d and 0.7 for a metal's p."}, "notes": ["Our DFT code projects the states on free atoms' orbitals, made orthogonal by Löwdin's method, and our own script averages over energy, so counts and shares are approximate.", "A shell's centre is the mean energy of the middle 80% of its filled states, over all its element's atoms, and its marks are the means around their 10% and 90% points. Its count includes its share of the bonds, so a formally empty shell has one too.", "Energies are from the Fermi level, and states are counted down to −12 eV, or −17 for W 5d. A shell may have gaps between its marks, so its centre is a mean and needn't be a level. Weight in a distant band can pull a mark far out, and the centre too.", "Densities of states are of both spins, and are converged to about 5%, except beside narrow peaks and in dips. Those at the Fermi level are averaged over about 0.1 eV, so beside a steep edge they take in its tail.", "The rest of the states lies in shells that aren't named, such as most elements' outer s, or in no orbital, as between the atoms. Most metals' empty p shells aren't projected on, so their neighbours' counts and shares take in part of that weight.", "These states are calculated without spin–orbit coupling, which would split Pt 5d and W 5d.", "The remaining notes are on the crystal's structure and ground state.", "r²SCAN can give a metal moments that are too large, or that the real one lacks, and can choose the wrong order."], "values": {"filled_shells": {"W 5d": {"electrons_per_atom": 4.8, "centre_eV": -4.12, "lower_mark_eV": -7.1, "upper_mark_eV": -0.7}, "Ni 3d": {"electrons_per_atom": 8.7, "centre_eV": -1.94, "lower_mark_eV": -4.1, "upper_mark_eV": -0.4}, "Pt 5d": {"electrons_per_atom": 8.9, "centre_eV": -3.77, "lower_mark_eV": -6.4, "upper_mark_eV": -1.0}}, "states_at_the_fermi_level_per_eV_per_atom": 1.0, "mean_states_per_eV_per_atom_in_ranges_from_the_fermi_level": {"−1.5 to 0 eV": 1.23, "−0.3 to 0 eV": 1.09, "0 to 0.3 eV": 0.97, "0 to 1.5 eV": 0.67}, "shares_at_the_fermi_level_percent": {"Pt 5d": 65, "Ni 3d": 24, "W 5d": 6, "the rest": 5}, "states_at_the_fermi_level_per_eV_per_atom_of_its_element": {"W 5d": 0.9, "Ni 3d": 1.29, "Pt 5d": 0.87}}, "structure": {"cell": {"a": 3.888, "c": 15.405}, "sites": [["W", "1a", 0, 0, 0], ["Ni", "1b", 0, 0, 0.5], ["Ni", "2g", 0, 0, 0.2548], ["Pt", "1c", 0.5, 0.5, 0], ["Pt", "1d", 0.5, 0.5, 0.5], ["Pt", "2h", 0.5, 0.5, 0.2521], ["Pt", "4i", 0, 0.5, 0.1255], ["Pt", "4i", 0, 0.5, 0.3767]], "relaxed_in": "r²SCAN", "starting_structure": "a calculated one from the Alexandria database"}, "ground_state": {"method": "r²SCAN", "program": "our DFT code", "energy_above_hull_meV_per_atom": 40, "magnetic_order": "antiferromagnetic"}, "notes_on_the_results": {"notes": ["Within 1.5 eV of the Fermi level the density of states, per eV and atom and averaged over about 0.1 eV, is highest (1.48) at −0.85 eV. Within 1.5 eV of the Fermi level it is lowest (0.42) at +0.85 eV."]}, "run_times": {"this_property": ["Our DFT code, r²SCAN single point with density of states (32 atoms, 147 k-points, 720-point k-mesh for the density of states, spin-polarised): 10 min on 16 vCPUs (Intel Xeon)."]}}